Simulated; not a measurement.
{"formula": "CoAl2Br8", "space_group": "C2/m", "property": "magnetic ground state among collinear orders", "method": {"name": "r²SCAN+U+rVV10 (U = 2.3 eV on Co)", "program": "dft", "known_error": "On oxides and halides with a U in our tests, it told rightly whether a magnet has a net moment or is an antiferromagnet in 158 of 184, missed measured ordered moments by 0.3 μB on average, and gave an order to 10 of 11 that really have none. Its competing phases and elements may have used any of our builds. Put on one zero, their energies agreed within 0.13 meV per atom in nine of ten, but about one magnetic run in fifty ended in another state."}, "notes": ["The moments are spins alone, and a site's is that within a sphere whose radius is about 0.4 of its atom's shortest bond.", "A label such as Br3 counts that element's sites, in the structure's order.", "In our tests on five chlorides and bromides, the gap in r²SCAN with a U was up to 1.5 eV too narrow."], "caution": "Some of these results are doubtful; see the notes after them.", "values": {"magnetic_order": "antiferromagnetic", "kind_of_order_is_decided_in_this_method": true, "net_moment_μB_per_formula_unit": 0.0, "site_moments_μB": {"Co": [2.67, -2.67], "Br3": [0.03, -0.03]}, "list_of_orders": [{"order": "the ground state's order (spins opposed in all of the Co–Co pairs at 6.23 Å and all at 7.72 Å)", "energy_meV_per_magnetic_atom": -0.7}, {"order": "spins opposed in all of the Co–Co pairs at 6.23 Å and half at 7.72 Å", "energy_meV_per_magnetic_atom": -0.5}, {"order": "spins opposed in none of the Co–Co pairs at 6.23 Å and all at 7.72 Å", "energy_meV_per_magnetic_atom": -0.5}, {"order": "spins opposed in none of the Co–Co pairs at 6.23 Å and half at 7.72 Å", "energy_meV_per_magnetic_atom": -0.3}, {"order": "parallel spins", "energy_meV_per_magnetic_atom": 0}]}, "structure": {"cell": {"a": 13.209, "b": 8.002, "c": 6.227, "beta": 92.47}, "sites": [["Co", "2a", 0, 0, 0], ["Al", "4i", 0.1748, 0, 0.623], ["Br", "4i", 0.1699, 0, 0.2492], ["Br", "4i", 0.3402, 0, 0.7312], ["Br", "8j", 0.0837, 0.2228, 0.7628]], "relaxed_in": "r²SCAN+U+rVV10 (U = 2.3 eV on Co)", "starting_structure": "a calculated one from the Alexandria database"}, "ground_state": {"method": "r²SCAN+U+rVV10", "program": "dft", "energy_above_hull_meV_per_atom": 8}, "notes_on_the_results": {"notes": ["By their coarse meshes of k-points, the list's energies can be several meV off.", "The lowest orders that were compared lie within 1 meV per magnetic atom of each other, so in this method the crystal would order only below about 10 K, if at all, unless other pairs of spins couple more strongly.", "The crystal's relaxation moved far from the starting structure.", "Spins are opposed in all of the Co–Co pairs at 6.23 Å and in all at 7.72 Å. With its spins parallel, the net moment is 3.00 μB per formula unit, which counts the spin outside the spheres too.", "This is the lowest state found from 11 collinear starts. The list's distances and energies, per Co, are from rougher runs with fewer k-points, on the structure relaxed from parallel spins. With the full k-points, and relaxed only where that promised a gain, this state lies 0.7 meV per Co below parallel spins. Relaxing this order promised next to no gain, so its structure is the one to which the parallel start relaxed. The list leaves out further states, from −0.2 up.", "The electrons with a U may settle in several states, and this is the lowest that a search found in this cell."]}}